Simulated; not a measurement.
{"formula": "SrSbTeO6", "space_group": "P-31c", "property": "relaxed structure and formation energy", "method": {"name": "r²SCAN", "program": "our DFT code", "known_error": "On oxides and halides in our tests, it missed measured formation enthalpies by 0.07 eV per atom and volumes by 1% on average. Its competing phases and elements may have used any of our builds. Put on one zero, their energies agreed within 0.13 meV per atom in nine of ten, but about one magnetic run in fifty ended in another state."}, "notes": ["A learned potential took the relaxation's first steps, and DFT finished it. No distortion of lower symmetry was looked for, except any that an order of spins or orbitals brings, so the crystal may be unstable against one.", "The values with spin–orbit coupling rest on a further run, with no atom moved and the spins started along c. All the others leave it out. In our tests on six compounds, our DFT code and VASP differed by 0.01 eV per atom on average in the coupling's effect on the formation energy.", "The hull is built from a list of measured and predicted phases of these elements, in the same method. Most of those were relaxed by a learned potential and then loosely by DFT, which in a few left the potential's cell as it was.", "Our list of phases has no other structure of this formula, so none was compared.", "Its gap is called direct or indirect in the zone of the magnetic cell, which is twice as large as the crystal's primitive cell and folds its bands.", "r²SCAN can choose the wrong magnetic order, or give one to a crystal that really has none.", "By the formula's charges, its Sb or Te has a partly filled s shell, so in the real crystal those ions may split into two valences, and have no moments. In our tests the lowest forms of BaBiO₃, SrBiO₃ and BiO₂ had two Bi sites and no moments."], "caution": "Some of these results are doubtful; see the notes after them.", "values": {"formation_energy_eV_per_atom": -1.751, "energy_above_hull_meV_per_atom": 128, "cohesive_energy_eV_per_atom": 4.38, "band_gap_eV": 0.19, "gap_is_direct": false, "least_direct_gap_eV": 0.44, "density_g_per_cm3": 5.3, "volume_Å3_per_atom": 15.07, "magnetic_order": "antiferromagnetic", "kind_of_order_is_decided_in_this_method": true, "net_moment_μB_per_formula_unit": 0.0, "formation_energy_with_spin_orbit_eV_per_atom": -1.738, "band_gap_with_spin_orbit_eV": 0.19, "dimensions_of_bonding": 3, "is_polar": false, "nearest_neighbours_Å": {"Sb–O": 2.0, "Te–O": 2.06, "Sr–O": 2.57}, "neighbours": {"Sr": "6 O at 2.57 Å [SrO₆ octahedron, angles 87 to 93°]", "Sb": "6 O at 2.00 Å [SbO₆ octahedron, angles 81 to 96°]", "Te": "6 O at 2.06 Å [TeO₆ octahedron, angles 78 to 96°]", "O": "1 Sb at 2.00 Å, 1 Te at 2.06 Å (Sb–O–Te 100°) and 1 Sr at 2.57 Å"}, "lowest_mixture_of_other_formulas": [{"formula": "SrSb2O6", "space_group": "P-31m", "share_of_atoms": 0.5, "formation_energy_eV_per_atom": -2.081, "structure_is_from": "the Materials Project"}, {"formula": "SrTe3O8", "space_group": "P4_2/m", "share_of_atoms": 0.333, "formation_energy_eV_per_atom": -1.535, "structure_is_from": "the Materials Project"}, {"formula": "SrTeO4", "space_group": "Pbcn", "share_of_atoms": 0.167, "formation_energy_eV_per_atom": -1.962, "structure_is_from": "the Materials Project"}], "energy_above_that_mixture_meV_per_atom": 128}, "structure": {"cell": {"a": 5.406, "c": 10.715}, "sites": [["Sr", "2b", 0, 0, 0], ["Sb", "2c", "1/3", "2/3", 0.25], ["Te", "2d", "2/3", "1/3", 0.25], ["O", "12i", 0.0085, 0.3806, 0.1459]], "relaxed_in": "r²SCAN", "before_relaxation": {"source": "a calculated one from the Alexandria database", "space_group": "P-31c", "cell": {"a": 5.467, "c": 10.845}, "sites": [["Sr", "2b", 0, 0, 0], ["Sb", "2c", "1/3", "2/3", 0.25], ["Te", "2d", "2/3", "1/3", 0.25], ["O", "12i", 0.0065, 0.3812, 0.1457]]}}, "notes_on_the_results": {"notes": ["Through its 6 O, Sr shares corners with 6 Sb and 6 Te. Through its 6 O, Sb shares edges with 3 Te, and corners with 6 Sr. Through its 6 O, Te shares edges with 3 Sb, and corners with 6 Sr.", "The formation energy is relative to fcc Sr (ferromagnetic in r²SCAN, unlike the real metal; the moments lower that metal by about 8 meV per Sr atom), rhombohedral Sb, trigonal Te and O₂ molecules.", "Spin–orbit coupling changes the gap by at most a third, and on average narrows the direct gaps by under a third of the least one, so the bands are taken not to be inverted by it. Its band edges weren't searched for again with spin–orbit coupling, so its gap with that may be too wide.", "In r²SCAN, a gap as narrow as this crystal's is often half the real one, or less."]}, "run_times": {"relaxation_and_ground_state": ["The learned potential PET-MAD, first guess at the structure, which DFT may not use (18 atoms): 18 s on 4 vCPUs (Intel Xeon).", "Our DFT code, r²SCAN single point, 7 runs (18 atoms): from 8 s (75 k-points, light settings) to 24 s (75 k-points, spin-polarised, light settings) on 4 vCPUs (AMD EPYC), summing to 88 s.", "Our DFT code, r²SCAN single point, 7 runs: from 9 s (18 atoms, 405 k-points) to 53 s (36 atoms, 192 k-points, spin-polarised) on 16 vCPUs (AMD EPYC), summing to 2.4 min.", "Our DFT code, r²SCAN relaxation, 2 runs (18 atoms, 196 k-points): 11 s (4 steps) and 13 s (spin-polarised, 6 steps) on 16 vCPUs (AMD EPYC).", "Our DFT code, r²SCAN single point with band energies, 3 runs (36 atoms, spin-polarised): from 24 s (24 k-points, bands at 12 k-points) to 97 s (192 k-points, bands at 93 k-points) on 16 vCPUs (AMD EPYC), summing to 3.1 min.", "Our DFT code, r²SCAN+SOC single point with band energies (36 atoms, 24 k-points, bands at 12 k-points): 64 s on 16 vCPUs (AMD EPYC).", "Together these used 2.0 vCPU-hours."]}}